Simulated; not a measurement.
{"formula": "BaZn2As2", "space_group": "P-3m1", "property": "effective masses", "method": {"name": "r²SCAN without spin–orbit coupling or phonons, as the bare bands' conductivity masses, averaged over each edge's carriers at 300 K", "program": "The DFT code and BoltzTraP2 26.3.1", "known_error": "In our tests against HSE06 with spin–orbit coupling, r²SCAN's mean masses were 8% off for the electrons of 12 semiconductors and 13% off for the holes of nine, which were mostly too light."}, "notes": ["A carrier's mass is the harmonic mean over directions.", "The distance to the next band is the least at one k-point, among the states within 0.1 eV of the edge.", "Spin–orbit coupling splits a degenerate valence top, and can make the holes' density-of-states mass lighter."], "structure": {"cell": {"a": 4.279, "c": 7.594}, "sites": [["Ba", "1a", 0, 0, 0], ["Zn", "2d", "1/3", "2/3", 0.3753], ["As", "2d", "1/3", "2/3", 0.7156]], "relaxed_in": "r²SCAN", "starting_structure": "a calculated one from the Open Quantum Materials Database"}, "values": {"electron_mass_mₑ": 0.14, "electron_masses_by_direction_mₑ": {"in the ab plane": 0.096, "along c": 10}, "electron_density_of_states_mass_mₑ": 0.39, "effective_density_of_conduction_states_at_300_K_per_cm3": 6.1e+18, "conduction_bottom_at": "A", "distance_to_the_next_conduction_band_eV": 0.5, "hole_mass_mₑ": 0.35, "hole_masses_by_direction_mₑ": {"in the ab plane": 0.29, "along c": 0.62}, "hole_density_of_states_mass_mₑ": 0.71, "effective_density_of_valence_states_at_300_K_per_cm3": 1.5e+19, "valence_top_at": "Γ", "distance_to_the_next_valence_band_eV": 0.0}, "ground_state": {"method": "r²SCAN", "program": "dft", "energy_above_hull_meV_per_atom": 39, "magnetic_order": "none"}, "notes_on_the_results": {"notes": ["Two bands meet at the valence top, to within 5 meV.", "The remaining notes are on the crystal's structure and ground state.", "The crystal lies 39 meV per atom above another structure of this formula, a measured one (COD 7221354) in space group Pnma.", "At its size, the gap in r²SCAN is typically 20 to 40% too narrow, by our tests, and can be under half the real one."]}, "run_times": {"this_property": ["r²SCAN single point with band energies, 7 runs (5 atoms, 243 k-points): from 6 s (bands at 1 k-point) to 13 s (bands at 320 k-points) on 4 vCPUs (AMD EPYC), summing to 77 s.", "BoltzTraP2, band interpolation and Boltzmann transport (5 atoms, 4 bands, 747 irreducible k-points): 41 s on 4 vCPUs (AMD EPYC).", "Together these used 7.9 vCPU-minutes."]}}